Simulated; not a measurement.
{"formula": "K3UCl7", "space_group": "Cm", "property": "relaxed structure and formation energy", "method": {"name": "r²SCAN+U (U = 1 eV on uranium)", "program": "dft", "known_error": "On oxides and halides of Ce and uranium in our tests, it missed measured formation enthalpies by 0.04 eV per atom on average."}, "notes": ["A learned potential took the relaxation's first steps, and DFT finished it. No distortion of lower symmetry was looked for, except any that an order of spins or orbitals brings, so the crystal may be unstable against one.", "The values with spin–orbit coupling rest on a further run, with no atom moved and the spins started along c. All the others leave it out.", "The hull is built from a list of measured and predicted phases of these elements, in the same method. Most of those were relaxed by a learned potential and then loosely by DFT, which in a few left the potential's cell as it was.", "The energies of the metals with a U, and of O₂, F₂ and Cl₂, each have a shift that is fitted to measured formation enthalpies.", "A label such as K1 counts that element's sites, in the structure's order.", "The formation energy is relative to bcc K, uranium's fitted energy and Cl₂'s fitted energy.", "Our list of phases has no other structure of this formula, so none was compared.", "The moments on uranium are the spins alone, without the orbital moment, which opposes the spin and is usually as large or larger. The real moments on uranium, and their order, may be quite different, or they may vanish.", "Uranium has no stable isotope, so this crystal is radioactive.", "The formation energy isn't corrected for spin–orbit coupling.", "In our tests on UO₂, CeO₂ and CeF₃, the gap in r²SCAN+U was about 1 to 3 eV too narrow (against the measured gaps in Chen and Kaltsoyannis, J. Phys. Chem. C 126, 11426, 2022; Lukens et al., Chemical Science, 2023; and Itoh et al., Journal of Luminescence, 2009).", "With spin–orbit coupling a gap in r²SCAN+U is usually too narrow, so it needn't be nearer the real one than the gap without.", "r²SCAN+U can choose the wrong magnetic order, or give one to a crystal that really has none."], "caution": "Some of these results are doubtful; see the notes after them.", "structure": {"cell": {"a": 10.627, "b": 9.954, "c": 8.126, "beta": 125.89}, "sites": [["K", "2a", 0, 0, 0], ["K", "4b", -0.0058, 0.2732, 0.4123], ["U", "2a", 0.447, 0, 0.8599], ["Cl", "2a", 0.1425, 0, 0.4824], ["Cl", "2a", 0.302, 0, 0.0385], ["Cl", "2a", 0.6309, 0, 0.739], ["Cl", "4b", 0.1428, 0.3294, 0.1696], ["Cl", "4b", 0.3783, 0.2521, 0.7003]], "relaxed_in": "r²SCAN+U (U = 1 eV on uranium)", "before_relaxation": {"source": "a calculated one from the Alexandria database", "space_group": "Cm", "cell": {"a": 10.738, "b": 10.222, "c": 8.148, "beta": 126.01}, "sites": [["K", "2a", 0, 0, 0], ["K", "4b", 0.0046, 0.2706, 0.4342], ["U", "2a", 0.4527, 0, 0.8796], ["Cl", "2a", 0.153, 0, 0.5024], ["Cl", "2a", 0.3098, 0, 0.0574], ["Cl", "2a", 0.6321, 0, 0.7534], ["Cl", "4b", 0.1512, 0.3364, 0.1839], ["Cl", "4b", 0.3848, 0.2478, 0.718]]}}, "values": {"formation_energy_eV_per_atom": -2.186, "energy_above_hull_meV_per_atom": 29, "band_gap_eV": 1.76, "gap_is_direct": true, "least_direct_gap_eV": 1.76, "density_g_per_cm3": 2.88, "volume_Å3_per_atom": 31.66, "magnetic_order": "ferromagnetic", "kind_of_order_is_decided_in_this_method": false, "net_moment_μB_per_formula_unit": 2.0, "band_gap_with_spin_orbit_eV": 1.53, "dimensions_of_bonding": 3, "is_polar": true, "nearest_neighbours_Å": {"U–Cl": 2.65, "K–Cl": 3.03}, "neighbours": {"K1": "7 Cl at 3.04 to 3.54 Å", "K2": "7 Cl at 3.03 to 3.35 Å", "U": "7 Cl at 2.65 to 2.87 Å", "Cl1, Cl2, Cl3, Cl4 and Cl5": "1 U at 2.65 to 2.87 Å and 3 K at 3.03 to 3.54 Å"}, "lowest_mixture_of_other_formulas": [{"formula": "K2UCl6", "space_group": "P2_1/c", "share_of_atoms": 0.818, "formation_energy_eV_per_atom": -2.212, "structure_is_from": "Alexandria"}, {"formula": "KCl", "space_group": "Fm-3m", "share_of_atoms": 0.182, "formation_energy_eV_per_atom": -2.226, "structure_is_from": "the Materials Project"}], "energy_above_that_mixture_meV_per_atom": 29}, "notes_on_the_results": {"notes": ["The magnetic order is undecided, since the lowest states are too close to rank with confidence. The spins lie 7.3 Å or more apart and hardly couple, so they would be paramagnetic at all but the lowest temperatures.", "Occupations of the f shells' natural orbitals, out of 1 for each spin, with U = 1 eV on uranium: U, majority 1.00 × 2, 0.12, 0.11, 0.08, 0.05, 0.04 and minority 0.09, 0.07, 0.06, 0.05, 0.04, 0.02 × 2. These 5f orbitals are found without spin–orbit coupling, which would mix them, so the real states are combinations of them.", "The electrons with a U may settle in several states, and this is the lowest that a search found in this cell.", "The band gap is direct, at a point near k = (0.55, 0, −0.72). Both edges of the gap belong to the majority spin. The valence bands are as high at the zone-boundary point k = (0, 1, 0), to within 0.01 eV. The conduction bands are as low at the zone-boundary point k = (0, 0, 0.5), to within 0.01 eV. Here k is in the reciprocal axes of the conventional cell."]}, "run_times": {"relaxation_and_ground_state": ["The learned potential PET-OMat, first guess at the structure, which DFT may not use (11 atoms): 10 s on 4 vCPUs (Intel Xeon).", "r²SCAN+U single point, 9 runs (11 atoms): from 20 s (3×3×3 k-mesh, light settings) to 1.8 min (3×3×3 k-mesh, spin-polarised) on 4 vCPUs (Intel Xeon), summing to 8.4 min.", "r²SCAN+U single point, 5 runs (22 atoms, 12 k-points, spin-polarised, light settings): 14 to 30 s each on 16 vCPUs (Intel Xeon), summing to 1.9 min.", "r²SCAN+U search for the lowest filling of the orbitals, 2 runs (11 atoms, spin-polarised, light settings): 32 s (8 k-points) and 5.7 min (2×2×2 k-mesh) on 4 vCPUs (Intel Xeon).", "r²SCAN+U relaxation, 5 runs (spin-polarised): from 3.2 min (11 atoms, 5×5×5 k-mesh, 2 steps) to 24 min (22 atoms, 75 k-points, 2 steps) on 16 vCPUs, summing to 45 min.", "r²SCAN+U single point with band energies, 3 runs (11 atoms, spin-polarised): from 34 s (3×3×3 k-mesh, bands at 20 k-points) to 2.6 min (150 k-points, bands at 146 k-points) on 16 vCPUs (Intel Xeon), summing to 4.3 min.", "r²SCAN+U+SOC single point with band energies, 2 runs (11 atoms, 3×3×3 k-mesh): 2.9 min (bands at 20 k-points) and 18 min (with a search for the band edges over many further k-points) on 16 vCPUs (Intel Xeon).", "Together these used 20 vCPU-hours."]}}